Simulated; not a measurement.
{"formula": "SrAg3Sb2", "space_group": "C2/m", "property": "Mössbauer parameters", "of": {"nucleus": "121Sb"}, "method": {"name": "r²SCAN+rVV10", "program": "dft", "known_error": "In our tests its isomer shifts missed 16 measured ones by 0.5 mm/s on average, and its quadrupole couplings missed 83 measured ones of various elements, three of them Sb's, by 10% in the median."}, "notes": ["The parameters are for atoms at rest. Velocities are for the γ ray of 37.13 keV. The coupling is eQVzz, for the ground level's tabulated quadrupole moment Q of −543 mb (Stone, IAEA, INDC(NDS)-0833, 2021). A site's number counts its element's sites in the structure's order.", "The isomer shift is against InSb, from the density at the nucleus by a straight line that is fitted to the measured shifts of 16 sites. In our tests that line put InSb itself at +0.47 mm/s, and not at zero. How well it ranks similar crystals hasn't been tested.", "Spin–orbit coupling is left out, which can move the gradients at and beside Sb. In our tests it moved some heavy elements' by next to nothing, and Bi's in Bi₂Se₃ by over half."], "caution": "Some of these results are doubtful; see the notes after them.", "structure": {"cell": {"a": 17.401, "b": 4.552, "c": 8.172, "beta": 115.38}, "sites": [["Sr", "4i", 0.1402, 0, 0.0631], ["Ag", "4i", 0.0537, 0, 0.4062], ["Ag", "4i", 0.3054, 0, 0.5346], ["Ag", "4i", 0.4042, 0, 0.3347], ["Sb", "4i", 0.2047, 0, 0.7253], ["Sb", "4i", 0.4786, 0, 0.8076]], "relaxed_in": "r²SCAN+rVV10", "starting_structure": "a calculated one from the Alexandria database"}, "values": {"sites": {"Sb1": {"isomer_shift_mm_per_s": 0.7, "quadrupole_coupling_mm_per_s": 1.56, "Vzz_1e21_V_per_m2": -3.55, "asymmetry": 0.57, "Vzz_axis": "towards a neighbouring Ag"}, "Sb2": {"isomer_shift_mm_per_s": 0.3, "quadrupole_coupling_mm_per_s": -13.17, "Vzz_1e21_V_per_m2": 30.0, "asymmetry": 0.16, "Vzz_axis": "towards a neighbouring Sb"}}, "mean_isomer_shift_mm_per_s": 0.5}, "ground_state": {"method": "r²SCAN+rVV10", "program": "dft", "energy_above_hull_meV_per_atom": 36, "magnetic_order": "none"}, "notes_on_the_results": {"notes": ["At Sb1, a coarser mesh of k-points changes the quadrupole coupling by 0.15 mm/s.", "By Löwdin's projections, Sb1's valence shell holds 1.61 s and 4.04 p electrons, of which the p orbital along the axis of Vzz holds 1.37 electrons, and the two across it 1.34 each on average; Sb2's valence shell holds 1.62 s and 3.88 p electrons, of which the p orbital along the axis of Vzz holds 1.06 electrons, and the two across it 1.41 each on average. These counts move charge from anions to cations, so they compare only between sites with like neighbours, and to about 0.03 electron. In our tests such counts followed large changes of a gradient, but not always those of about 10%. In a few test crystals an s electron was worth about −19 mm/s of shift, and a p electron +1."]}, "run_times": {"this_property": ["r²SCAN+rVV10 single point with electric field gradients, 2 runs (12 atoms): 34 s (384 k-points) and 46 s (648 k-points) on 16 vCPUs (Intel Xeon).", "r²SCAN+rVV10 single point (12 atoms, 384 k-points): 51 s on 16 vCPUs (Intel Xeon).", "Together these used 35 vCPU-minutes."]}}